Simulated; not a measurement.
{"formula": "Na3MnCr2Se6", "space_group": "C2/m", "property": "plasma frequency and Fermi velocity", "method": {"name": "r²SCAN", "program": "The DFT code and BoltzTraP2 26.3.1", "known_error": "In our tests on 28 metals, its plasma frequencies missed the measured ones by 13% in the median and were mostly too high, most of all in the magnets Fe and FeSn, at 1.7 and 2.6 times the measured."}, "notes": ["BoltzTraP2 interpolated the bands from 1791 irreducible k-points. The sums over the Fermi surface are at 300 K, without spin–orbit coupling. The plasma frequency is Drude's, unscreened. All electrons are taken to have one mean free path λ, which isn't calculated. Correlations that make electrons heavier are left out.", "These are the figures of the magnetic order that is given, and can change much with that order.", "The remaining notes are on the crystal's structure and ground state.", "Without a U, r²SCAN can turn an insulating sulfide or selenide with moments into a metal, as r²SCAN did GaV₄S₈ in our tests, though most such metals had no gap in HSE06 either.", "r²SCAN can give a metal moments that are too large, or that the real one lacks, and can choose the wrong order."], "caution": "The crystal's structure or ground state is in some doubt; see the notes after the results.", "structure": {"cell": {"a": 6.58, "b": 11.271, "c": 7.146, "beta": 108.32}, "sites": [["Na", "2a", 0, 0, 0], ["Na", "4g", 0, 0.336, 0], ["Mn", "2d", 0, 0.5, 0.5], ["Cr", "4h", 0, 0.1658, 0.5], ["Se", "4i", 0.2246, 0, 0.7104], ["Se", "8j", 0.2356, 0.3325, 0.7007]], "relaxed_in": "r²SCAN", "starting_structure": "a calculated one from the Alexandria database"}, "values": {"plasma_frequency_eV": 0.86, "rms_fermi_velocity_1e5_m_per_s": 1.53, "resistivity_times_mean_free_path_1e-16_ohm_m2": 112, "lowest_plasma_frequency_eV": 0.64, "highest_plasma_frequency_eV": 1.01, "resistivity_times_mean_free_path_along_best_axis_1e-16_ohm_m2": 85.2, "resistivity_times_mean_free_path_along_worst_axis_1e-16_ohm_m2": 185, "spin_polarisation_of_current_percent": 100}, "ground_state": {"method": "r²SCAN", "program": "dft", "energy_above_hull_meV_per_atom": 9, "magnetic_order": "ferromagnetic", "kind_of_order_is_decided_in_this_method": false}, "notes_on_the_results": {"notes": ["The plasma frequency is 1.01 eV along a, 0.88 normal to the ab plane and 0.64 along b, with a root mean square of 0.86.", "The resistivity times λ is 85.2 × 10⁻¹⁶ Ω m² at 4° from a, 103 at 4° from the normal to the ab plane and 185 along b, with a harmonic mean of 112.", "The mean plasma frequency is 0.86 eV for the majority spin and 0.00 eV for the minority spin, which add in squares. In these sums the two spins have 0.25 and 0.00 states per eV and atom. With one relaxation time, the current's spin polarisation is 100%, in favour of the majority spin.", "The remaining notes are on the crystal's structure and ground state.", "The magnetic order is undecided, since the lowest states are too close to rank with confidence.", "The ground state's Fermi level lies about 0.5 eV below a gap of about 0.5 eV, with 1 hole between them for every 12 atoms."]}, "run_times": {"this_property": ["r²SCAN single point with band energies, 9 runs (12 atoms, 8×8×8 k-mesh, spin-polarised): from 56 s (bands at 88 k-points) to 3.5 min (bands at 320 k-points) on 16 vCPUs, summing to 16 min.", "BoltzTraP2, band interpolation and Boltzmann transport, 4 runs (12 atoms, 6 bands): from 2 s (597 irreducible k-points) to 19 s (1,791 irreducible k-points) on 4 vCPUs, summing to 28 s.", "Together these used 4.3 vCPU-hours."]}}